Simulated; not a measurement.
{"formula": "MgCuP", "space_group": "Pnma", "property": "self-trapping of a carrier as a small polaron", "of": {"carrier": "electron"}, "method": {"name": "r²SCAN supercell at one k-point, searched from several distortions in PBEsol, with the carrier's self-interaction avoided by taking its energy from an orbital of the distorted, neutral cell and its forces from a run with a twentieth of it", "program": "VASP 6.6.1, with our DFT code for the permittivities", "known_error": "In 34 cases in oxides and halides, of which only three were free holes, it agreed with measurement on whether a carrier traps itself."}, "notes": ["A starting distortion around a single atom was calculated for Cu and Mg, and for no other element."], "caution": "The crystal's structure or ground state is in some doubt; see the notes after the results.", "structure": {"cell": {"a": 6.494, "b": 3.824, "c": 7.089}, "sites": [["Mg", "4c", 0.0311, 0.25, 0.1802], ["Cu", "4c", 0.1253, 0.25, 0.5615], ["P", "4c", 0.2537, 0.25, 0.8785]], "relaxed_in": "r²SCAN", "starting_structure": "a calculated one from the Materials Project"}, "values": {"trapping_energy_eV": 0.0}, "ground_state": {"method": "r²SCAN", "program": "our DFT code", "energy_above_hull_meV_per_atom": 0, "magnetic_order": "none"}, "notes_on_the_results": {"notes": ["The supercell has 48 atoms, and its images lie 9.6 Å apart. In that cell, at one mean-value k-point, away from Γ, VASP relaxed three starting distortions with PBEsol, in which none bound the electron, and then the likeliest of them with r²SCAN. In r²SCAN, at that k-point, the undistorted cell's lowest empty orbital is 66% on Cu, 24% on Mg and 10% on P, counting only what lies within spheres about the atoms, which would miss much of it if it is s-like.", "No self-trapped electron was found. From the likeliest starting structure it spread too far to count as localised in both functionals, even when the forces that it exerts on the atoms were artificially increased. So the trapping energy is given as 0. A large polaron, wider than the cell, isn't ruled out.", "The remaining notes are on the crystal's structure and ground state.", "In r²SCAN, a gap as narrow as this crystal's is often half the real one, or less."]}, "run_times": {"this_property": ["Our DFT code, r²SCAN single point (12 atoms, 54 k-points): 8 s on 4 vCPUs (AMD EPYC).", "Our DFT code, r²SCAN DFPT Γ-point phonons, permittivity and Born charges with their ground state (12 atoms, 128 k-points, 432-point k-mesh for the density and further k-points of its own for the field's response): 1.9 min on 16 vCPUs (AMD EPYC)."]}}